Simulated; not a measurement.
{"formula": "ZrVCl6", "space_group": "P-31c", "property": "Bader charges", "method": {"name": "r²SCAN+U+rVV10 (U = 1 eV on V), with Bader's analysis of the density", "program": "our DFT code", "known_error": "In our tests on over 100 crystals, our DFT code's and VASP's mean charges of an element differed by 0.01 e in the median, and by about 0.3 e at most, in perchlorates, where our DFT code's match a calculation with all the electrons."}, "notes": ["A Bader charge is not an oxidation state: in a salt it's usually smaller, and in an alloy it also counts how the atoms share the space.", "Our own script averages the atoms' charges, and gives any maximum of the density on a bond between two like atoms of a non-metal or metalloid to those atoms.", "The remaining notes are on the crystal's structure and ground state.", "In our tests on five chlorides and bromides, the gap in r²SCAN with a U was up to 1.5 eV too narrow.", "r²SCAN+U+rVV10 can choose the wrong magnetic order, or give one to a crystal that really has none."], "caution": "The crystal's structure or ground state is in some doubt; see the notes after the results.", "values": {"mean_charges_e": {"Zr": 2.44, "V": 1.46, "Cl": -0.65}, "mean_basin_volumes_Å3": {"Zr": 11.6, "V": 11.1, "Cl": 29.0}}, "structure": {"cell": {"a": 6.227, "c": 11.737}, "sites": [["Zr", "2c", "1/3", "2/3", 0.25], ["V", "2a", 0, 0, 0.25], ["Cl", "12i", 0.0141, 0.3343, 0.1289]], "relaxed_in": "r²SCAN+U+rVV10 (U = 1 eV on V)", "starting_structure": "a calculated one, made by putting other elements into a structure from the Materials Project or the Crystallography Open Database and relaxing it with the learned potential PET-OMat"}, "ground_state": {"method": "r²SCAN+U+rVV10", "program": "our DFT code", "energy_above_hull_meV_per_atom": 0, "magnetic_order": "antiferromagnetic", "kind_of_order_is_decided_in_this_method": false}, "notes_on_the_results": {"notes": ["The remaining notes are on the crystal's structure and ground state.", "The magnetic order is undecided, since the lowest states are too close to rank with confidence.", "The gap depends on the order: in r²SCAN+U+rVV10 and on the same k-points, another state, with a net moment of 3.0 μB per formula unit, has a gap that is 0.07 eV narrower."]}, "run_times": {"this_property": ["Our DFT code, r²SCAN+U+rVV10 single point with Bader charges (16 atoms, 144 k-points, spin-polarised): 40 s on 16 vCPUs (AMD EPYC)."]}}